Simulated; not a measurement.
{"formula": "MnRhAs", "space_group": "P-62m", "property": "phonon spectrum", "method": {"name": "harmonic phonons by finite displacements in r²SCAN", "program": "The DFT code for the forces and phonopy 4.13 for the interpolation, with our own scripts for the force constants and sums", "known_error": "In our tests on crystals that r²SCAN makes magnetic metals, the highest optical frequency at Γ, without any longitudinal shift, was typically 4% from the measured one and at worst 19% (12 crystals), but it gave a stable ferromagnet (hcp Co) a large imaginary mode in two programs."}, "notes": ["The force constants are from frozen waves at 6 distinct wavevectors, on a superlattice that is at least 12 Å across.", "The electrons are smeared by 0.15 eV, which weakens any anomaly that comes from the Fermi surface.", "The sums over the modes are given whether or not the crystal survives to each temperature, and leave out anharmonicity, thermal expansion, the electrons' part and the spins' part.", "The k-points can move a metal's low modes far: in our tests a denser mesh raised one by half in one metal, and made a large imaginary one real in another.", "An instability that the Fermi surface causes between the calculated wavevectors could be missed, as could a weak one to a uniform strain.", "The Debye temperature is that of a Debye spectrum with the same mean frequency, and can lie far from the usual one, which rests on the sound waves.", "The dispersion's lines are in the reciprocal axes of the conventional cell, and run from Γ up to the wave that doubles the primitive cell. A point with * is interpolated, which is least sure for the lowest branches, and can make a real mode imaginary.", "The remaining notes are on the crystal's structure and ground state.", "r²SCAN can give a metal moments that are too large, or that the real one lacks, and can choose the wrong order.", "r²SCAN's large moments on Mn made several metals' volumes over 5% too large in our tests."], "structure": {"cell": {"a": 6.473, "c": 3.723}, "sites": [["Mn", "3f", 0.4104, 0, 0], ["Rh", "3g", 0.7466, 0, 0.5], ["As", "1a", 0, 0, 0], ["As", "2d", "1/3", "2/3", 0.5]], "relaxed_in": "r²SCAN", "starting_structure": "a measured one from the Crystallography Open Database"}, "values": {"has_imaginary_modes": false, "highest_frequency_cm-1": 290, "optical_frequencies_at_gamma_cm-1": [91, 91, 92, 106, 106, 125, 125, 133, 135, 148, 153, 153, 153, 161, 161, 196, 209, 226, 226, 248, 248, 252, 252, 258], "frequencies_at_zone_boundary_cm-1": {"M": [57, 62, 72, 75, 87, 94, 101, 111, 116, 125, 130, 131, 133, 145, 155, 162, 163, 180, 190, 190, 223, 224, 243, 244, 255, 255, 256], "L": [66, 67, 80, 85, 94, 100, 111, 118, 123, 124, 137, 141, 145, 146, 160, 169, 174, 185, 187, 194, 215, 216, 240, 244, 257, 260, 286], "A": [67, 69, 69, 73, 73, 121, 121, 126, 132, 132, 139, 139, 143, 147, 151, 164, 164, 174, 195, 202, 218, 218, 238, 238, 263, 263, 290]}, "dispersion_cm-1": {"(ζ, 0, 0)": {"ζ = 0": [0, 0, 0, 91, 91, 92, 106, 106, 125, 125, 133, 135, 148, 153, 153, 153, 161, 161, 196, 209, 226, 226, 248, 248, 252, 252, 258], "ζ = 1/4*": [35, 35, 73, 85, 89, 96, 96, 101, 116, 122, 123, 136, 143, 146, 158, 162, 167, 171, 194, 198, 224, 225, 245, 246, 253, 254, 257], "ζ = 1/2": [57, 62, 72, 75, 87, 94, 101, 111, 116, 125, 130, 131, 133, 145, 155, 162, 163, 180, 190, 190, 223, 224, 243, 244, 255, 255, 256]}, "(ζ, ζ, 0)": {"ζ = 0": [0, 0, 0, 91, 91, 92, 106, 106, 125, 125, 133, 135, 148, 153, 153, 153, 161, 161, 196, 209, 226, 226, 248, 248, 252, 252, 258], "ζ = 1/3*": [60, 71, 81, 81, 82, 82, 104, 104, 115, 125, 125, 132, 132, 162, 162, 162, 164, 170, 186, 186, 222, 222, 245, 251, 251, 253, 256], "ζ = 1/2": [57, 62, 72, 75, 87, 94, 101, 111, 116, 125, 130, 131, 133, 145, 155, 162, 163, 180, 190, 190, 223, 224, 243, 244, 255, 255, 256]}, "(0, 0, ζ)": {"ζ = 0": [0, 0, 0, 91, 91, 92, 106, 106, 125, 125, 133, 135, 148, 153, 153, 153, 161, 161, 196, 209, 226, 226, 248, 248, 252, 252, 258], "ζ = 1/4": [46, 46, 86, 86, 97, 99, 114, 114, 124, 131, 131, 134, 146, 146, 150, 163, 163, 179, 180, 206, 220, 220, 243, 243, 257, 257, 277], "ζ = 1/2": [67, 69, 69, 73, 73, 121, 121, 126, 132, 132, 139, 139, 143, 147, 151, 164, 164, 174, 195, 202, 218, 218, 238, 238, 263, 263, 290]}}, "density_of_states": {"bin_width_cm-1": 20, "percent_of_modes": [0, 1, 2, 8, 11, 12, 10, 12, 11, 8, 5, 4, 14, 2, 2]}, "mean_frequency_cm-1": 158, "mean_frequency_by_element_cm-1": {"Mn": 145, "Rh": 140, "As": 188}, "debye_temperature_of_the_mean_frequency_K": 302, "widest_gap_cm-1": 7, "branch_groups": [{"branches": 22, "range_cm-1": [0, 226], "kinetic_energy_percent": {"Mn": 40, "Rh": 35, "As": 25}}, {"branches": 5, "range_cm-1": [233, 290], "kinetic_energy_percent": {"As": 69, "Rh": 26}}], "zero_point_energy_meV_per_atom": 29.3, "vibrational_free_energy_meV_per_atom": {"50 K": 29, "100 K": 25, "200 K": 5, "298 K": -26, "600 K": -164, "1000 K": -406}, "vibrational_entropy_J_per_K_mol_atoms": {"50 K": 3.5, "100 K": 11.8, "200 K": 25.5, "298 K": 34.7, "600 K": 51.6, "1000 K": 64.2}, "isochoric_heat_capacity_J_per_K_mol_atoms": {"50 K": 7.6, "100 K": 16.5, "200 K": 22.2, "298 K": 23.6, "600 K": 24.6, "1000 K": 24.8}, "isochoric_specific_heat_at_298_K_J_per_g_K": 0.304, "mean_on_site_force_constant_N_per_m": {"Mn": 73, "Rh": 143, "As": 177}, "rms_displacement_along_one_axis_at_298_K_Å": {"Mn": 0.096, "Rh": 0.084, "As": 0.079}, "rms_displacement_along_one_axis_at_0_K_Å": {"Mn": 0.049, "Rh": 0.038, "As": 0.039}, "rms_displacement_by_axis_at_298_K_Å": {"Mn": {"c": 0.087, "perpendicular to c": 0.101}, "Rh": {"c": 0.097, "perpendicular to c": 0.076}, "As": {"c": 0.081, "perpendicular to c": 0.077}}}, "ground_state": {"method": "r²SCAN", "program": "dft", "energy_above_hull_meV_per_atom": 0, "magnetic_order": "antiferromagnetic"}, "notes_on_the_results": {"notes": ["The zone's boundary is listed only where a wave doubles the cell. The softest mode there has 74% of its kinetic energy on Rh and 20% on As, and moves the atoms mostly along c. Rh moves furthest.", "The forces are those of its calculated antiferromagnetic order at 0 K."]}, "run_times": {"this_property": ["r²SCAN single point, 40 runs (spin-polarised): from 51 s (18 atoms, 8×8×8 k-mesh) to 8.0 min (36 atoms, 256 k-points) on 16 vCPUs (AMD EPYC), summing to 3.4 h.", "phonopy, phonon spectrum and thermal properties from given force constants (9 atoms): 1 s on 4 vCPUs (Intel Xeon).", "phonopy, phonon density of states from given force constants (9 atoms): 2 s on 4 vCPUs (Intel Xeon).", "phonopy, phonon dispersion from given force constants (9 atoms): 1 s on 4 vCPUs (Intel Xeon).", "Together these used 55 vCPU-hours."]}}